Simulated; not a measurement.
{"formula": "Cu4AuGe", "space_group": "Imma", "property": "Mössbauer parameters", "of": {"nucleus": "197Au"}, "method": {"name": "r²SCAN", "program": "dft", "known_error": "Those of linear gold(I) were 11 to 38% too small, and those of square-planar gold(III) up to 1.9 mm/s off, most of all where the measured one is near zero."}, "notes": ["Spin–orbit coupling is left out, which can move the gradients at and beside Au. In our tests it moved some heavy elements' by next to nothing, and Bi's in Bi₂Se₃ by over half."], "structure": {"cell": {"a": 4.385, "b": 15.903, "c": 4.606}, "sites": [["Cu", "8h", 0, 0.0836, 0.449], ["Cu", "8h", 0, 0.1594, 0.9367], ["Au", "4e", 0, 0.25, 0.4505], ["Ge", "4a", 0, 0, 0]], "relaxed_in": "r²SCAN", "starting_structure": "a calculated one from the Alexandria database"}, "values": {"sites": {"Au": {"isomer_shift_mm_per_s": null, "quadrupole_splitting_mm_per_s": -0.84, "Vzz_1e21_V_per_m2": -7.85, "asymmetry": 0.25, "Vzz_axis": "along b (towards a neighbouring Cu)"}}}, "ground_state": {"method": "r²SCAN", "program": "dft", "energy_above_hull_meV_per_atom": 72, "magnetic_order": "none"}, "notes_on_the_results": {"notes": ["The parameters are for atoms at rest. Velocities are for the γ ray of 77.3 keV. The splitting has the sign of eQVzz, for the ground level's tabulated quadrupole moment Q of +547 mb (Stone, IAEA, INDC(NDS)-0833, 2021).", "At Au the isomer shift comes out as +2.09 mm/s.", "By Löwdin's projections in the DFT code, Au's d orbitals hold 9.75 electrons, and dxy + dx²−y² − (dxz + dyz)/2 − dz² is +0.02, with z along the axis of Vzz. These counts move charge from anions to cations, so they compare only between sites with like neighbours, and to about 0.03 electron. A positive imbalance makes Vzz more positive, but uneven p orbitals, which aren't counted, often outweigh it.", "The isomer shift is against a source in Pt, from the density at the nucleus by a straight line that is fitted to the measured shifts of 12 sites. It misses those by nearly a fifth of their range, so the shift isn't given as a value."]}, "run_times": {"this_property": ["r²SCAN single point with electric field gradients (12 atoms, 1,125 k-points): 1.7 min on 4 vCPUs (Intel Xeon).", "r²SCAN single point with electric field gradients on a coarser k-mesh as a check (12 atoms, 576 k-points): 34 s on 4 vCPUs (Intel Xeon).", "r²SCAN single point (12 atoms, 576 k-points): 28 s on 16 vCPUs (Intel Xeon).", "Together these used 17 vCPU-minutes."]}}